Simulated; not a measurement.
{"formula": "CsCo2PdBr8", "space_group": "R-3", "property": "Bader charges", "method": {"name": "r²SCAN+U+rVV10 (U = 2.3 eV on Co), with Bader's analysis of the density", "program": "our DFT code", "known_error": "In our tests on over 100 crystals, our DFT code's and VASP's mean charges of an element differed by 0.01 e in the median, and by about 0.3 e at most, in perchlorates, where our DFT code's match a calculation with all the electrons."}, "notes": ["Sites are numbered by element in the order of the structure's list, and are given only where an element's atoms differ by 0.05 e or more.", "A range is over the atoms of one site, which the magnetic order or its distortion makes unlike.", "A Bader charge is not an oxidation state: in a salt it's usually smaller, and in an alloy it also counts how the atoms share the space.", "Our own script averages the atoms' charges, and gives any maximum of the density on a bond between two like atoms of a non-metal or metalloid to those atoms.", "The remaining notes are on the crystal's structure and ground state.", "r²SCAN+U+rVV10 can choose the wrong magnetic order, or give one to a crystal that really has none."], "caution": "The crystal's structure or ground state is in some doubt; see the notes after the results.", "structure": {"cell": {"a": 6.537, "c": 28.587}, "sites": [["Cs", "3a", 0, 0, 0], ["Co", "6c", 0, 0, 0.2418], ["Pd", "3b", 0, 0, 0.5], ["Br", "6c", 0, 0, 0.3239], ["Br", "18f", -0.0234, 0.307, 0.4476]], "relaxed_in": "r²SCAN+U+rVV10 (U = 2.3 eV on Co)", "starting_structure": "a calculated one from the Alexandria database"}, "values": {"mean_charges_e": {"Cs": 0.86, "Co": 1.07, "Pd": 0.69, "Br": -0.46}, "charges_of_unlike_sites_e": {"Br1": -0.59, "Br2": {"from": -0.48, "to": -0.39}}, "mean_basin_volumes_Å3": {"Cs": 38.1, "Co": 13.8, "Pd": 15.5, "Br": 33.9}}, "ground_state": {"method": "r²SCAN+U+rVV10", "program": "our DFT code", "energy_above_hull_meV_per_atom": 84, "magnetic_order": "ferrimagnetic"}, "notes_on_the_results": {"notes": ["The remaining notes are on the crystal's structure and ground state.", "A distortion to a lower symmetry strains the crystal by up to 3.0% and shifts atoms by up to 0.07 Å, which is averaged out in the structure that is given.", "The crystal has moments on Pd, which has no U, and in our tests on such compounds so narrow a gap in r²SCAN+U+rVV10 was typically a seventh of HSE06's."]}, "run_times": {"this_property": ["Our DFT code, r²SCAN+U+rVV10 single point with Bader charges (24 atoms, 128 k-points, spin-polarised): 4.9 min on 16 vCPUs (Intel Xeon)."]}}